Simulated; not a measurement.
{"formula": "CaTaNbO6", "space_group": "P-31c", "property": "electronic permittivity and Born charges", "method": {"name": "HSE06 perturbation theory, with the ions held, on the structure from r²SCAN", "program": "dft", "known_error": "In our tests of HSE06 on 19 crystals without moments, the electronic permittivity was typically 2% from the measured one, and at worst 35% too low."}, "notes": ["The indices and the reflectance, at normal incidence, hold well below the gap and above the vibrations, and the polarisability is by Clausius and Mossotti's relation. A single permittivity is a mean over directions, and the single index and the reflectance follow from the mean electronic permittivity. The principal indices are listed lowest first, and the birefringence is their spread.", "Tensors have x along a and y in the plane of a and b, and a Born tensor is that of the atom at its site's listed position, with a row for each direction of the field.", "The values leave out spin–orbit coupling.", "The remaining notes are on the crystal's structure and ground state.", "In a wide-gap oxide of Ti, V, Nb, Ta, Mo or W, the gap in r²SCAN is typically 0 to 15% below the measured edge of absorption, by our tests."], "caution": "Some of these results are doubtful; see the notes after them.", "structure": {"cell": {"a": 5.276, "c": 9.912}, "sites": [["Ca", "2b", 0, 0, 0], ["Ta", "2c", "1/3", "2/3", 0.25], ["Nb", "2d", "2/3", "1/3", 0.25], ["O", "12i", 0.0004, 0.3699, 0.1415]], "relaxed_in": "r²SCAN", "starting_structure": "a calculated one from the Alexandria database"}, "values": {"electronic_permittivity": 3.92, "refractive_index": 1.98, "principal_refractive_indices": [1.747, 2.085, 2.085], "birefringence": 0.338, "reflectance_below_the_gap": 0.108, "electronic_polarisability_Å3_per_formula_unit": 14.1, "electronic_permittivity_tensor": [[4.35, 0, 0], [0, 4.35, 0], [0, 0, 3.05]], "born_charges_e": [{"site": "Ca", "mean": 2.76, "tensor": [[2.58, -0.06, 0], [0.06, 2.58, 0], [0, 0, 3.11]]}, {"site": "Ta", "mean": 6.03, "tensor": [[7.39, 0, 0], [0, 7.39, 0], [0, 0, 3.32]]}, {"site": "Nb", "mean": 6.1, "tensor": [[7.35, 0, 0], [0, 7.35, 0], [0, 0, 3.6]]}, {"site": "O", "mean": -2.48, "tensor": [[-3.49, -0.99, 0.38], [-1.0, -2.28, -0.58], [0.37, -0.52, -1.67]]}]}, "ground_state": {"method": "r²SCAN", "program": "dft", "energy_above_hull_meV_per_atom": 47, "magnetic_order": "none"}, "notes_on_the_results": {"notes": ["The structure's stability wasn't tested in HSE06. In r²SCAN a vibration at Γ is imaginary, at 68i cm⁻¹."]}, "run_times": {"this_property": ["HSE06 single point (18 atoms, 12 k-points): 6 s on 16 vCPUs (AMD EPYC).", "HSE06 DFPT permittivity and Born charges with their ground state (18 atoms, 12 k-points, further k-points of its own for the field's response): 1.8 min on 16 vCPUs (Intel Xeon).", "Together these used 30 vCPU-minutes."]}}